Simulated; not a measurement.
{"formula": "BaMgCoF6", "space_group": "C2/c", "property": "band gap", "method": {"name": "HSE06, without phonons or spin–orbit coupling", "program": "dft", "known_error": "In our tests on 44 magnetic insulators of 3d metals, HSE06 missed the measured gap, mostly an edge of absorption, by 0.7 eV on average, and was usually too wide."}, "notes": ["Excitations within a partly filled d shell can absorb light far below this gap.", "Coordinates of k are in the reciprocal axes of the conventional cell.", "The remaining notes are on the crystal's structure and ground state.", "The crystal's structure is within 0.1 Å of space group P-31c.", "r²SCAN+U can choose the wrong magnetic order, or give one to a crystal that really has none.", "With a U, an order of the d orbitals can distort a crystal far more than it really does."], "caution": "The crystal's structure or ground state is in some doubt; see the notes after the results.", "structure": {"cell": {"a": 5.33, "b": 9.277, "c": 11.127, "beta": 90.07}, "sites": [["Ba", "4a", 0, 0, 0], ["Mg", "4e", 0, 0.3344, 0.25], ["Co", "4e", 0, 0.667, 0.25], ["F", "8f", 0.1167, 0.4964, 0.3524], ["F", "8f", 0.1815, 0.1906, 0.3508], ["F", "8f", 0.1936, 0.1864, 0.8503]], "relaxed_in": "r²SCAN+U (U = 2.3 eV on Co)", "starting_structure": "a calculated one from the Alexandria database"}, "values": {"band_gap_eV": 5.15, "gap_type": "direct", "valence_top_at": "zone-boundary point k = (0.5, 0.5, 0)", "conduction_bottom_at": "zone-boundary point k = (0.5, 0.5, 0)", "least_direct_gap_eV": 5.15, "sizes_of_the_largest_moments_within_atomic_spheres_μB": {"Co": 2.65}}, "ground_state": {"method": "r²SCAN+U", "program": "dft", "energy_above_hull_meV_per_atom": 30, "band_gap_eV": 3.99, "magnetic_order": "ferromagnetic", "kind_of_order_is_decided_in_this_method": false}, "notes_on_the_results": {"notes": ["Both edges belong to the minority spin.", "The valence bands are as high at Γ, to within 0.01 eV.", "The remaining notes are on the crystal's structure and ground state.", "The crystal's relaxation began in space group P-31c with 18 atoms in the primitive cell, and didn't keep that symmetry.", "The magnetic order is undecided, since the lowest states are too close to rank with confidence."]}, "run_times": {"this_property": ["HSE06 single point with band energies (18 atoms, 24 k-points, bands at 3 k-points, spin-polarised): 68 s on 16 vCPUs (AMD EPYC)."]}}